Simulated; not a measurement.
{"formula": "TaMoC", "space_group": "P3m1", "property": "plasma frequency and Fermi velocity", "method": {"name": "r²SCAN", "program": "The DFT code and BoltzTraP2 26.3.1", "known_error": "In our tests on 28 metals, its plasma frequencies missed the measured ones by 13% in the median and were mostly too high, most of all in the magnets Fe and FeSn, at 1.7 and 2.6 times the measured."}, "notes": ["BoltzTraP2 interpolated the bands from 572 irreducible k-points. The sums over the Fermi surface are at 300 K, without spin–orbit coupling. The plasma frequency is Drude's, unscreened. All electrons are taken to have one mean free path λ, which isn't calculated. Correlations that make electrons heavier are left out."], "caution": "The crystal's structure or ground state is in some doubt; see the notes after the results.", "structure": {"cell": {"a": 3.095, "c": 4.747}, "sites": [["Ta", "1a", 0, 0, 0], ["Mo", "1b", "1/3", "2/3", 0.5017], ["C", "1c", "2/3", "1/3", 0.2592]], "relaxed_in": "r²SCAN", "starting_structure": "a calculated one from the Alexandria database"}, "values": {"plasma_frequency_eV": 5.34, "rms_fermi_velocity_1e5_m_per_s": 6.46, "resistivity_times_mean_free_path_1e-16_ohm_m2": 11.6, "lowest_plasma_frequency_eV": 5.14, "highest_plasma_frequency_eV": 5.71, "resistivity_times_mean_free_path_along_best_axis_1e-16_ohm_m2": 10.7, "resistivity_times_mean_free_path_along_worst_axis_1e-16_ohm_m2": 12.2}, "ground_state": {"method": "r²SCAN", "program": "dft", "energy_above_hull_meV_per_atom": 58, "magnetic_order": "none"}, "notes_on_the_results": {"notes": ["The plasma frequency is 5.14 eV in the ab plane and 5.71 along c, with a root mean square of 5.34. On their own k-mesh, these sums have 0.34 states per eV and atom at the Fermi level.", "The resistivity times λ is 12.2 × 10⁻¹⁶ Ω m² in the ab plane and 10.7 along c, with a harmonic mean of 11.6.", "The remaining notes are on the crystal's structure and ground state.", "Another structure of this formula, one built by analogy with a form of TaMoN, in space group P4/nmm, lies 55 meV per atom below the crystal."]}, "run_times": {"this_property": ["r²SCAN single point with band energies, 3 runs (3 atoms, 1,521 k-points): from 10 s (bands at 238 k-points) to 14 s (bands at 320 k-points) on 4 vCPUs (AMD EPYC), summing to 37 s.", "BoltzTraP2, band interpolation and Boltzmann transport, 2 runs (3 atoms, 4 bands): 8 s (572 irreducible k-points) and 9 s (238 irreducible k-points) on 4 vCPUs (AMD EPYC).", "Together these used 3.6 vCPU-minutes."]}}